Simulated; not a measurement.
{"formula": "Tl3Ce2YSe6", "space_group": "C2/m", "property": "effective masses", "method": {"name": "r²SCAN+rVV10 without spin–orbit coupling or phonons, as the bare bands' conductivity masses, averaged over each edge's carriers at 300 K", "program": "The DFT code and BoltzTraP2 26.3.1"}, "notes": ["A carrier's mass is the harmonic mean over directions.", "The distance to the next band is the least at one k-point, among the states within 0.1 eV of the edge.", "A density-of-states mass is that of one band with both spins which would hold as many carriers.", "Spin–orbit coupling on its heavy atoms can change the masses markedly.", "The moments are held in their order, which a real crystal may have lost at 300 K. Another order, even of nearly the same energy, can halve or double a heavy mass.", "Values are capped at 50 mₑ. A heavier mass is only rough, and the interpolation's noise can make it far too light.", "Coordinates of k are in the reciprocal axes of the conventional cell.", "The remaining notes are on the crystal's structure and ground state.", "r²SCAN leaves the 4f electron of trivalent Ce at the Fermi level, which can make an insulator a metal. A partly filled 4f shell has several states in r²SCAN, and a calculation can end in one that is up to 0.1 eV per atom above the lowest.", "The ground state leaves out spin–orbit coupling, which may narrow or close its gap.", "r²SCAN+rVV10 can choose the wrong magnetic order, or give one to a crystal that really has none."], "caution": "Some of these results are doubtful; see the notes after them.", "values": {"electron_mass_mₑ": 13, "electron_masses_by_direction_mₑ": {"at 4° from the normal to the bc plane": 11, "along b": 14, "at 4° from c": 15}, "electron_density_of_states_mass_mₑ": 11, "effective_density_of_conduction_states_at_300_K_per_cm3": 9.3e+20, "conduction_bottom_at": "near k = (0.34, 0, −0.34)", "distance_to_the_next_conduction_band_of_its_spin_eV": 0.0, "distance_to_the_conduction_bottom_of_the_other_spin_eV": 0.35, "hole_mass_mₑ": "over 50", "hole_masses_by_direction_mₑ": {"along b": 50, "along a": "over 50", "normal to the ab plane": "over 50"}, "hole_density_of_states_mass_mₑ": 15, "effective_density_of_valence_states_at_300_K_per_cm3": 1.4e+21, "valence_top_at": "zone-boundary point k = (0, 0, 0.5)", "distance_to_the_next_valence_band_of_its_spin_eV": 0.0, "distance_to_the_valence_top_of_the_other_spin_eV": 0.54}, "structure": {"cell": {"a": 7.399, "b": 12.809, "c": 8.031, "beta": 107.88}, "sites": [["Tl", "2a", 0, 0, 0], ["Tl", "4g", 0, 0.3317, 0], ["Ce", "4h", 0, 0.1665, 0.5], ["Y", "2d", 0, 0.5, 0.5], ["Se", "4i", 0.2471, 0, 0.7125], ["Se", "8j", 0.2318, 0.3381, 0.7097]], "relaxed_in": "r²SCAN+rVV10", "starting_structure": "a calculated one from the Alexandria database"}, "ground_state": {"method": "r²SCAN+rVV10", "program": "dft", "energy_above_hull_meV_per_atom": 3, "magnetic_order": "ferromagnetic", "kind_of_order_is_decided_in_this_method": false}, "notes_on_the_results": {"notes": ["Holes, whose edge lies at the zone-boundary point k = (0, 0, 0.5): 49.9 mₑ along b, 52 along a and 1300 normal to the ab plane, with a harmonic mean of 75. Their density-of-states mass, that of one band with both spins which would hold as many carriers as all their valleys do, is 14.8 mₑ. At the edge's own wavevector, the next band of its spin lies 0.08 eV lower. Among the states within 0.1 eV of the edge, that vertical distance falls to zero. The other spin's edge lies about 0.54 eV lower.", "HSE06 puts the conduction bottom near k = (0.33, 1, −0.33), so the electrons' masses may differ from these.", "HSE06 puts the valence top in the other spin, so the holes' masses may differ from these.", "The gap of these bands, 0.89 eV, is well under HSE06's, 1.93, so their edges may be other states than the real ones, or have other shapes.", "The conduction band may be cerium's 4f, which r²SCAN misplaces.", "The remaining notes are on the crystal's structure and ground state.", "The magnetic order is undecided, since the lowest states are too close to rank with confidence.", "The magnetic order is in doubt, since the runs that ranked the orders may have filled the orbitals differently.", "Beside the open 4f shell of trivalent Ce, the gap in r²SCAN+rVV10 usually opens at the 4f levels, and one of this size was typically a third of HSE06's in our tests."], "on_the_method": {"known_error": "We have no test on magnets or on bands as narrow as its electrons' and holes', whose masses depend strongly on the functional, and whose real carriers often hop as small polarons."}}, "run_times": {"this_property": ["r²SCAN+rVV10 single point with band energies, 6 runs (12 atoms, 5×5×5 k-mesh, spin-polarised): from 5.8 min to 11 min (both of those: bands at 320 k-points) on 16 vCPUs, summing to 56 min.", "BoltzTraP2, band interpolation and Boltzmann transport (12 atoms, 11 bands, 572 irreducible k-points): 10 s on 4 vCPUs (AMD EPYC).", "Together these used 15 vCPU-hours."]}}